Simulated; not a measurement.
{"formula": "Ca3Pd6Sn5", "space_group": "Pmmn", "property": "Mössbauer parameters", "of": {"nucleus": "119Sn"}, "method": {"name": "r²SCAN", "program": "dft", "known_error": "In our tests its isomer shifts missed 27 measured ones by 0.12 mm/s on average, and its splittings were typically a quarter off, and too large for tin(II)."}, "notes": ["The parameters are for atoms at rest. Velocities are for the γ ray of 23.87 keV. The splitting has the sign of eQVzz, for the excited level's tabulated quadrupole moment Q of −132 mb (Stone, IAEA, INDC(NDS)-0833, 2021). A site's number counts its element's sites in the structure's order.", "The isomer shift is against CaSnO₃ or SnO₂, from the density at the nucleus by a straight line that is fitted to the measured shifts of 27 sites. How well it ranks similar crystals hasn't been tested.", "Spin–orbit coupling is left out, which can move the gradients at and beside Sn. In our tests it moved some heavy elements' by next to nothing, and Bi's in Bi₂Se₃ by over half."], "values": {"sites": {"Sn1": {"isomer_shift_mm_per_s": 1.75, "quadrupole_splitting_mm_per_s": 0.17, "Vzz_1e21_V_per_m2": -2.07, "asymmetry": 0.15, "Vzz_axis": "along a"}, "Sn2": {"isomer_shift_mm_per_s": 1.94, "quadrupole_splitting_mm_per_s": -1.0, "Vzz_1e21_V_per_m2": 11.7, "asymmetry": 0.4, "Vzz_axis": "at 74° to its shortest bond (to Pd)"}, "Sn3": {"isomer_shift_mm_per_s": 1.78, "quadrupole_splitting_mm_per_s": -1.25, "Vzz_1e21_V_per_m2": 14.7, "asymmetry": 0.43, "Vzz_axis": "towards a neighbouring Pd"}}, "mean_isomer_shift_mm_per_s": 1.84}, "structure": {"origin_choice": 2, "cell": {"a": 4.521, "b": 13.339, "c": 9.73}, "sites": [["Ca", "2a", 0.25, 0.25, 0.2317], ["Ca", "4e", 0.25, 0.5564, 0.2534], ["Pd", "2b", 0.25, 0.75, 0.0783], ["Pd", "2b", 0.25, 0.75, 0.4452], ["Pd", "4e", 0.25, 0.1242, 0.9678], ["Pd", "4e", 0.25, 0.5807, 0.6328], ["Sn", "2a", 0.25, 0.25, 0.7516], ["Sn", "4e", 0.25, 0.1122, 0.5106], ["Sn", "4e", 0.25, 0.5802, 0.9072]], "relaxed_in": "r²SCAN", "starting_structure": "a guess, made by putting other elements into another crystal's structure, and relaxing or resizing it with learned potentials"}, "ground_state": {"method": "r²SCAN", "program": "dft", "energy_above_hull_meV_per_atom": 9, "magnetic_order": "none"}, "notes_on_the_results": {"notes": ["At Sn1, a coarser mesh of k-points changes the quadrupole splitting by 0.01 mm/s.", "By Löwdin's projections, Sn1's valence shell holds 1.37 s and 2.84 p electrons, of which the p orbital along the axis of Vzz holds 1.01 electrons, and the two across it 0.91 each on average; Sn2's valence shell holds 1.44 s and 2.84 p electrons, of which the p orbital along the axis of Vzz holds 0.83 electrons, and the two across it 1.01 each on average; Sn3's valence shell holds 1.40 s and 2.90 p electrons, of which the p orbital along the axis of Vzz holds 0.88 electrons, and the two across it 1.01 each on average. These counts move charge from anions to cations, so they compare only between sites with like neighbours, and to about 0.03 electron. In our tests an imbalance of under 0.2 electron followed the gradient poorly. In a few test crystals an s electron was worth about +3.6 mm/s of shift, and a p electron −0.4."]}, "run_times": {"this_property": ["r²SCAN single point with electric field gradients, 2 runs (28 atoms): 45 s (135 k-points) and 69 s (168 k-points) on 16 vCPUs (Intel Xeon).", "r²SCAN single point (28 atoms, 162 k-points): 96 s on 16 vCPUs (Intel Xeon).", "Together these used 56 vCPU-minutes."]}}